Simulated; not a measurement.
{"formula": "Ba3MgSb2O9", "space_group": "P6_3/mmc", "property": "the electronic and static permittivities, Born charges and optical vibrations at Γ", "method": {"name": "the dielectric response, starting from the crystal as relaxed in HSE06+D3", "program": "our DFT code", "run_in": "HSE06+D3", "by_quantity": ["birefringence: HSE06+D3, of the electrons alone, at long wavelengths; in size", "refractive index: HSE06+D3, of the electrons alone, at long wavelengths"], "in_general": "Perturbation theory gives the electronic permittivity and, except in most magnets, the Born charges. Where it can't take the ground state's functional, another stands in. Harmonic vibrations give the ions' part. Against measurements, r²SCAN's electronic permittivity was typically 5% off (HSE06's 2%), at worst 31% high or 66% low, and the top frequency 3%. Across 120 crystals, r²SCAN's static permittivity was typically 4% off below 20, and 21% above. Our DFT code gives the electrons' response and force constants. A repeat uses VASP. Our own scripts take slopes where runs give only forces or Berry phases, impose symmetry and sum rules, find the modes, and apply Gonze and Lee's formulas.", "caveats": ["Our DFT code calculated the response to a field and the vibrations at Γ by perturbation theory in HSE06+D3, for the relaxed crystal. The force constants come from a coarser k-mesh than usual, and are corrected by the change that r²SCAN shows between the two. The field's k-mesh was a little too coarse. So the response is corrected by two thirds of the change that r²SCAN shows from that mesh to a converged one, since HSE06's electronic permittivity changed by about that share in our tests.", "Those differ slightly, which adds to the error of any difference between the runs, and can by itself fail a check."]}, "values": {"electronic_permittivity": 3.58, "static_permittivity": 16.4, "refractive_index": 1.893, "birefringence": 0.026, "lowest_optical_vibration_at_Γ_in_cm⁻¹": 54, "highest_vibration_at_Γ_without_the_longitudinal_shift_in_cm⁻¹": 812, "highest_vibration_at_Γ_with_the_longitudinal_shift_in_cm⁻¹": 812}, "structure": {"cell": {"a": 5.783, "c": 14.29}, "sites": [["Ba", "2b", 0, 0, 0.25], ["Ba", "4f", "1/3", "2/3", 0.0889], ["Mg", "2a", 0, 0, 0], ["Sb", "4f", "1/3", "2/3", 0.6511], ["O", "6h", 0.5176, 0.0352, 0.25], ["O", "12k", 0.1686, 0.3372, 0.5836]], "relaxed_in": "HSE06+D3", "starting_structure": "a measured one from the Crystallography Open Database"}, "notes_on_the_results": {"notes": ["Our DFT code calculated the response to a field and the vibrations at Γ by perturbation theory in HSE06+D3, for the relaxed crystal. The force constants come from a coarser k-mesh than usual, and are corrected by the change that r²SCAN shows between the two. The field's k-mesh was a little too coarse. So the response is corrected by two thirds of the change that r²SCAN shows from that mesh to a converged one, since HSE06's electronic permittivity changed by about that share in our tests. Uncorrected, its mean is 3.57.", "Electronic permittivity ε∞, with the ions held: 3.55 in the plane of a and b and 3.65 along c, with a mean of 3.58. Well below the gap and above the vibrations, the mean gives a refractive index of 1.893, and the birefringence is 0.026, with the higher index for a field along c.", "Born charges in e, as means over directions: Ba1 +2.72, Ba2 +2.83, Mg +2.53, Sb +4.08 (principal values +3.80, +3.80 and +4.64), O1 −2.09 (principal values −2.38, −2.14 and −1.76), O2 −2.13 (principal values −2.57, −1.92 and −1.91).", "Static permittivity, with the ions free and the cell held: 15.2 in the plane of a and b and 18.9 along c, with a mean of 16.4. Of the 12.8 that the ions add to the mean, 4.67 comes from the vibration at 129 cm⁻¹ (kinetic energy 51% Ba, 24% Sb and 23% O), 3.08 from that at 104 cm⁻¹ (50% Ba, 29% Sb and 20% O) and 1.56 from that at 304 cm⁻¹ (71% O and 25% Sb). The polar vibrations' mean frequency, weighted by what each adds and taken over inverse squares, is 141 cm⁻¹.", "Optical vibrations at Γ, without the longitudinal shift, run from 54 to 812 cm⁻¹, and number 87. The lowest one's kinetic energy is 56% O, 22% Sb and 22% Ba, and the highest one's 95% O. With the field that a long polar wave brings, the polar vibrations reach 791 cm⁻¹ at most, so the highest frequency is still the 812 of one that isn't polar."]}, "run_times": {"this_calculation": ["Our DFT code, HSE06+D3 DFPT Γ-point phonons with their ground state (30 atoms, 18 k-points): 4.4 min on 32 vCPUs (AMD EPYC).", "Our DFT code, r²SCAN DFPT Γ-point phonons with their ground state, 2 runs (30 atoms): 38 s (32 k-points) and 70 s (18 k-points) on 16 vCPUs.", "Our DFT code, HSE06 single point (30 atoms, 9 k-points): 10 s on 16 vCPUs (AMD EPYC).", "Our DFT code, HSE06 DFPT permittivity and Born charges with their ground state (30 atoms, 9 k-points): 6.8 min on 16 vCPUs (Intel Xeon).", "Our DFT code, r²SCAN DFPT permittivity and Born charges with their ground state (30 atoms, 9 k-points): 45 s on 16 vCPUs (Intel Xeon).", "Our DFT code, r²SCAN DFPT permittivity and Born charges with their ground state (30 atoms, 32 k-points, 32-point k-mesh for the density and further k-points of its own for the field's response): 31 s on 16 vCPUs (AMD EPYC).", "Together these used 5.0 vCPU-hours."]}}